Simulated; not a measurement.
{"formula": "La3Ag2In4", "space_group": "C2/m", "property": "surface energy and work function", "of": {"face": "(2 0 -1)", "terminations": ["La, with Ag at 0.40 Å beneath it as cut", "Ag, with LaIn at 1.32 Å beneath it as cut"]}, "method": {"name": "r²SCAN on a slab", "program": "dft", "known_error": "In our r²SCAN tests on four faces of Fe and Ni, work functions were 0.25 to 1.0 eV too low, and Fe's mean surface energy matched measurement; other magnets' are untested."}, "notes": ["The slab was started in the crystal's magnetic order, and no other was tried at the face.", "The surface stress is rough: in our test on one face of a metal, it went from 0.8 to 1.9 N/m with the mesh and the thickness.", "The cut breaks 13.9 La–Ag (3.38 to 3.45 Å), 13.9 La–In (3.28 to 3.57 Å), 4.6 Ag–In (2.86 Å) and 2.3 La–La (3.84 Å) bonds per nm², for the two new faces together.", "The slab's two sides differ, so its energy and stress are their means, and any pair of numbers is in the order of the terminations.", "The slab is bare and stoichiometric. A learned potential (PET-OMat) chose its cut and starting positions, from which r²SCAN relaxed it, with its middle held. A reconstruction may have been missed, and no other thickness was tried."], "caution": "The crystal's structure or ground state is in some doubt; see the notes after the results.", "structure": {"cell": {"a": 11.604, "b": 4.928, "c": 9.397, "beta": 114.39}, "sites": [["La", "2a", 0, 0, 0], ["La", "4i", 0.3257, 0, 0.3481], ["Ag", "4i", 0.4002, 0, 0.7304], ["In", "4i", 0.0298, 0, 0.3626], ["In", "4i", 0.2585, 0, 0.917]], "relaxed_in": "r²SCAN", "starting_structure": "a calculated one from the Alexandria database", "slab": {"atoms": 18, "thickness_A": 11.3, "surface_cell": {"a": 4.93, "b": 9.11, "gamma": 74.3}}}, "values": {"mean_surface_energy_J_per_m2": 0.98, "work_function_eV": [2.4, 3.52], "mean_tensile_surface_stress_averaged_over_directions_N_per_m": 0.3, "outer_atoms_move_out_from_slab_middle_A": [{"La": -0.14}, {"Ag": -0.3}]}, "ground_state": {"method": "r²SCAN", "program": "dft", "energy_above_hull_meV_per_atom": 6, "magnetic_order": "ferromagnetic"}, "notes_on_the_results": {"notes": ["Another cut of this face gives 0.97 J/m².", "The remaining notes are on the crystal's structure and ground state.", "DFT often gives a metal weak moments that the real one lacks, so this one's may not be real."]}, "run_times": {"this_property": ["The learned potential PET-OMat, first guess at the structure, which DFT may not use (9 atoms): 7 s on 4 vCPUs (AMD EPYC).", "The learned potential PET-OMat, screening and relaxations of candidate slabs, 3 runs (at most 96 atoms): from 36 s (1 face) to 4.4 min (15 faces) on 16 vCPUs, summing to 5.8 min.", "r²SCAN relaxation in a fixed cell, 5 runs (spin-polarised, cell with vacuum): from 55 s (18 atoms, 64 k-points, 4 steps) to 9.5 min (36 atoms, 24 k-points, 9 steps) on 16 vCPUs, summing to 20 min.", "r²SCAN single point, 9 runs: from 30 s (9 atoms, 968 k-points) to 4.0 min (18 atoms, 528 k-points, spin-polarised) on 16 vCPUs, summing to 20 min.", "Together these used 12 vCPU-hours.", "These runs were for 4 cuts of its faces together."]}}